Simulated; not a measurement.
{"conductor": "TiSi2 (C54)", "space_group": "Fddd", "boundary": "(101) twin boundary", "disorientation_deg": 59, "guest": "B in place of Si", "series": ["The resistance that guests add to the (101) twin boundary of TiSi2 (C54)", "The resistance that B adds to conductors' grain boundaries"], "method": "Landauer transmission at zero bias between two semi-infinite perfect crystals, from plane-wave PAW DFT in our DFT code, in r²SCAN, PBEsol and LAK (the meta-GGA of Lebeda, Aschebrock and Kümmel), all on one structure. The junction's potential comes from a slab of 138 atoms, with about 15 Å or more of each crystal, k-points that span 38 Å or more, a Gaussian smearing of 0.1 eV and no search for lower electronic states. Each crystal's potential comes from a bulk run of its own. The plane waves fade out smoothly around 360 eV in r²SCAN, 330 eV in PBEsol and 570 eV in LAK. The conductance per area, G, is averaged over the electrons' energies at 300 K, with the atoms at rest, and is summed over 1,098 inequivalent k-points in r²SCAN, which the program refined. With G₁ and G₂ the perfect crystals' ballistic conductances, the specific resistance is 1/G − (1/G₁ + 1/G₂)/2, a formula that takes the arriving electrons' directions to be randomised. 1 fΩ m² is 10⁻¹⁵ Ω m². Those sizes and methods are of the cell with 2.49 guests per nm². The clean boundary has the same cutoffs, in its own repeat.", "structure_found_by": "The clean boundary is flat, ordered and at 0 K. 928 trials on interatomic potentials, ranked by the learned potential PET-MAD, proposed its forms, at the crystal's own composition. r²SCAN relaxed the best in a periodic bicrystal, whose boundaries are about 14 Å apart, and this is the lowest that ended soundly, or the simplest that ties with it. It was then set between two perfect crystals at r²SCAN's lattice, which were held at the offset of that bicrystal's grains, and r²SCAN relaxed the 19 Å between them again, in a slab with about 7 Å or more of each. At 1.24 guests per nm², a learned potential proposed the guest's sites, r²SCAN relaxed 4 of them, and the lowest sound one was taken. Each denser cell starts from that site in a smaller repeat, with no new search, so it needn't be the lowest form at its coverage, and whether it would form wasn't calculated. Every cell was relaxed as a bicrystal with guests at one of its two boundaries, whose grains could part and slide, and then between perfect crystals as the clean one was. The guests are an ordered array, and not a random one. The dilute guest had no moment over 0.1 μB, so no cell has spin.", "tests": "On 15 ordered grain boundaries in 11 conductors, 25 Å of each crystal in the slab changed the resistance by at most 0.5%. Relaxing a region about 10 Å thicker around each of those boundaries changed its resistance by at most 2%. As a second code, SIESTA with TBtrans repeated 200 of our smaller ordered boundaries in PBEsol, on the same structures and by the same formula. Of those, 95 had a guest, and 183 were drawn at random. It gave no result on 2 more. Our DFT code's whole resistance differed from SIESTA's by a median 1.3%, and by at most 20%. In seven null tests, in which the guest was the host's own atom in a shaken supercell, the resistance came within 1.5% of the clean boundary's, and our margin for a real change is twice that. Without the refined run, what the guests add in the main method moved by a median 0.2% of the clean boundary's resistance, and by at most 3%, in 51 cells of 19 cases. A null test at copper's coherent twin was then 3.6% off, so without that run the margin is 7% at a boundary that reflects under a tenth.", "lab_check": "We found no usable measurement of what a known amount of an impurity adds to a boundary's resistance. On elemental metals' clean boundaries this method missed its lab check, as in earlier studies, since real polycrystals resisted up to several times as much.", "the_dilute_site": {"about": "In r²SCAN, PBEsol and RPBE, on r²SCAN's structures, scaled to each method's lattice, at a fixed length and at 0 K. A negative energy favours the boundary over the guest's lowest such site in the bulk. In 20 tests, twice the area moved such an energy by about 0.04 eV on average (3 to 6% of the mean size), and by 0.2 eV at most. The lab check above isn't of these energies.", "sort": "in place of Si", "distance_from_the_boundary's_plane_A": 0.0, "segregation_energy_eV": {"r²SCAN": -0.76, "PBEsol": -0.72, "RPBE": -0.67}}, "by_coverage": [{"guests_per_nm2": 1.24, "guests'_spacing_along_their_rows_and_between_those_A": [9.6, 8.4], "doubts": ["Some of these results are doubtful; see the notes after them."], "results": {"r²SCAN": {"specific_resistance_fOhm_m2": 0.981, "conductance_per_fOhm_m2": 0.3945, "perfect_crystal's_ballistic_conductance_per_fOhm_m2": 0.643, "percent_of_channels_reflected": 38.7, "program's_estimate_of_the_k_sum's_error_in_the_conductance_percent": 0.6}, "PBEsol": {"specific_resistance_fOhm_m2": 0.965, "conductance_per_fOhm_m2": 0.3966, "perfect_crystal's_ballistic_conductance_per_fOhm_m2": 0.643, "percent_of_channels_reflected": 38.3, "program's_estimate_of_the_k_sum's_error_in_the_conductance_percent": 0.6}, "LAK": {"specific_resistance_fOhm_m2": 0.96, "conductance_per_fOhm_m2": 0.3991, "perfect_crystal's_ballistic_conductance_per_fOhm_m2": 0.647, "percent_of_channels_reflected": 38.3, "program's_estimate_of_the_k_sum's_error_in_the_conductance_percent": 0.6}}, "clean_boundary's_specific_resistance_fOhm_m2": {"r²SCAN": 0.982, "PBEsol": 0.97, "LAK": 0.965}, "added_resistance_fOhm_m2": {"r²SCAN": -0.001, "PBEsol": -0.004, "LAK": -0.005}, "added_as_percent_of_the_clean": {"r²SCAN": 0, "PBEsol": 0, "LAK": -1}, "agreement": "The change is within our margin of 3% in every method.", "in_r²SCAN": {"guest's_neighbours_within_1.25_times_its_shortest_bonds_A": {"Si": [2.32, 2.5, 2.64, 2.64, 2.79], "Ti": [2.4, 2.4, 2.54, 2.54, 2.75]}, "widening_over_the_clean_boundary_A": -0.08, "grains'_slide_from_the_start_A": 0.0, "largest_change_in_a_distance_under_3.5_A_from_the_start_A": 0.01, "guest's_Bader_charge_e": -0.98}, "notes_on_the_results": {"doubts": ["In r²SCAN and PBEsol and LAK this cell or the clean one lacks the second, refined self-consistent run, so their difference is less sure."]}}, {"guests_per_nm2": 2.49, "guests'_spacing_along_their_rows_and_between_those_A": [4.9, 8.2], "doubts": ["Some of these results are doubtful; see the notes after them."], "results": {"r²SCAN": {"specific_resistance_fOhm_m2": 0.944, "conductance_per_fOhm_m2": 0.4003, "perfect_crystal's_ballistic_conductance_per_fOhm_m2": 0.644, "percent_of_channels_reflected": 37.8, "program's_estimate_of_the_k_sum's_error_in_the_conductance_percent": 0.6}, "PBEsol": {"specific_resistance_fOhm_m2": 0.929, "conductance_per_fOhm_m2": 0.4026, "perfect_crystal's_ballistic_conductance_per_fOhm_m2": 0.643, "percent_of_channels_reflected": 37.4, "program's_estimate_of_the_k_sum's_error_in_the_conductance_percent": 0.6}, "LAK": {"specific_resistance_fOhm_m2": 0.926, "conductance_per_fOhm_m2": 0.4046, "perfect_crystal's_ballistic_conductance_per_fOhm_m2": 0.647, "percent_of_channels_reflected": 37.5, "program's_estimate_of_the_k_sum's_error_in_the_conductance_percent": 0.6}}, "clean_boundary's_specific_resistance_fOhm_m2": {"r²SCAN": 0.982, "PBEsol": 0.97, "LAK": 0.965}, "added_resistance_fOhm_m2": {"r²SCAN": -0.038, "PBEsol": -0.041, "LAK": -0.038}, "added_as_percent_of_the_clean": {"r²SCAN": -4, "PBEsol": -4, "LAK": -4}, "agreement": "All 3 methods with a value have it lower the resistance, by 4%.", "in_r²SCAN": {"guest's_neighbours_within_1.25_times_its_shortest_bonds_A": {"Si": [2.3, 2.68, 2.68, 2.74, 2.76], "Ti": [2.38, 2.38, 2.49, 2.49, 2.81]}, "widening_over_the_clean_boundary_A": -0.13, "grains'_slide_from_the_start_A": 0.0, "largest_change_in_a_distance_under_3.5_A_from_the_start_A": 0.11, "guest's_Bader_charge_e": -1.0}, "notes_on_the_results": {"doubts": ["In r²SCAN and PBEsol and LAK this cell or the clean one lacks the second, refined self-consistent run, so their difference is less sure."]}}], "the_boundary": {"about": "In r²SCAN, for the clean boundary in the periodic bicrystal. A bond joins unlike atoms within 3.47 Å. An atom is disturbed if its neighbours lie, as a root mean square, over a tenth of the shortest bond from their places in either grain.", "lattice_constants_A": [4.779, 8.228, 8.521], "energy_J_m2": 0.306, "excess_volume_A3_per_A2": -0.12, "repeat's_area_A2": 40.2, "the_boundary's_plane_is": "a mirror", "disturbed_atoms_per_nm2": 14.9, "net_bonds_missing_per_nm2": 0.0, "shortest_distances_A": {"bicrystal": {"Si–Si": 2.5, "Si–Ti": 2.52, "Ti–Ti": 3.14}, "bulk": {"Si–Si": 2.52, "Si–Ti": 2.55, "Ti–Ti": 3.19}}}, "structure_at_2.49_guests_per_nm2": {"guest's_place_among_the_atoms_between_counted_from_0": 29, "repeat_in_the_plane_A": [[8.228, 0.0, 0.0], [0.0, 4.885, 0.0]], "lower_crystal": {"fills_the_heights_below_A": 5.15, "vectors_A": [[0.0, 4.885, 0.0], [-8.228, 0.0, 0.0], [4.114, -1.1688, 2.0841]], "atoms_A": [["Ti", 5.143, 3.08, 8.276], ["Ti", 3.086, 1.806, 6.192], ["Si", -0.308, 0.532, 4.108], ["Si", 2.366, 0.532, 4.108], ["Si", 0.309, 1.806, 6.192], ["Si", 5.863, 1.806, 6.192]]}, "atoms_between_A": [["Ti", 1.024, 4.242, 6.183], ["Ti", 3.091, 1.802, 6.183], ["Si", 0.314, 1.8, 6.182], ["Si", 5.859, 1.814, 6.195], ["Si", 3.803, 4.245, 6.185], ["Si", 6.482, 4.257, 6.193], ["Si", 1.753, 0.628, 8.254], ["Si", 2.365, 3.071, 8.258], ["Si", 7.914, 3.08, 8.256], ["Si", 4.423, 0.646, 8.268], ["Ti", 7.195, 0.643, 8.293], ["Ti", 5.147, 3.091, 8.293], ["Ti", 1.026, 1.896, 10.321], ["Ti", 3.092, 4.35, 10.325], ["Si", 0.308, 4.333, 10.321], ["Si", 3.815, 1.913, 10.344], ["Si", 6.467, 1.942, 10.385], ["Si", 5.866, 4.382, 10.394], ["Si", 1.768, 3.174, 12.361], ["Si", 2.351, 0.735, 12.367], ["Si", 7.933, 0.735, 12.388], ["Si", 4.453, 3.222, 12.466], ["Ti", 5.15, 0.803, 12.531], ["Ti", 7.159, 3.169, 12.557], ["Si", 0.412, 2.004, 14.402], ["Si", 3.668, 4.471, 14.402], ["Si", 6.55, 4.756, 14.402], ["Ti", 3.088, 2.026, 14.402], ["Ti", 1.037, 4.451, 14.402], ["B", 5.901, 2.073, 14.402], ["Ti", 7.159, 3.169, 16.247], ["Ti", 5.15, 0.803, 16.273], ["Si", 4.454, 3.221, 16.338], ["Si", 7.933, 0.735, 16.415], ["Si", 2.351, 0.735, 16.437], ["Si", 1.768, 3.175, 16.443], ["Si", 5.866, 4.382, 18.409], ["Si", 6.467, 1.942, 18.418], ["Si", 3.814, 1.913, 18.459], ["Si", 0.308, 4.333, 18.483], ["Ti", 3.092, 4.351, 18.479], ["Ti", 1.026, 1.896, 18.483], ["Ti", 5.147, 3.091, 20.51], ["Ti", 7.195, 0.643, 20.51], ["Si", 4.423, 0.646, 20.535], ["Si", 7.914, 3.08, 20.548], ["Si", 2.365, 3.071, 20.546], ["Si", 1.753, 0.628, 20.549], ["Ti", 3.091, 1.802, 22.621], ["Ti", 1.024, 4.243, 22.621], ["Si", 3.803, 4.245, 22.618], ["Si", 6.482, 4.258, 22.61], ["Si", 0.314, 1.8, 22.621], ["Si", 5.859, 1.814, 22.608]], "upper_crystal": {"fills_the_heights_above_A": 23.654, "vectors_A": [[0.0, -4.885, 0.0], [8.228, 0.0, 0.0], [-4.114, 1.1688, 2.0841]], "atoms_A": [["Ti", -1.028, -1.91, 24.696], ["Ti", 1.029, -0.636, 22.612], ["Si", 4.423, 0.637, 20.527], ["Si", 1.749, 0.637, 20.527], ["Si", 3.806, -0.636, 22.612], ["Si", -1.748, -0.636, 22.612]]}}, "run_times": ["r²SCAN relaxation between two leads, in our DFT code (90 atoms): 9 s on one H200.", "r²SCAN relaxation of a bicrystal and its third vector, in our DFT code, 2 runs (84 to 168 atoms): 13 to 14 s each on one H100.", "r²SCAN relaxation of a bicrystal and its third vector, in our DFT code, 2 runs (84 to 168 atoms): 26 to 53 s each on 32 vCPUs (AMD EPYC).", "r²SCAN relaxation between two leads, in our DFT code, 2 runs (90 to 180 atoms): 12 to 14 s each on one H100.", "r²SCAN transmission in our DFT code, 2 runs (138 to 276 atoms): 111 to 261 s each on one H100.", "PBEsol transmission in our DFT code, 2 runs (138 to 276 atoms): 99 to 236 s each on one H100.", "LAK transmission in our DFT code, 3 runs (138 to 276 atoms): 87 to 373 s each on one H100.", "r²SCAN transmission in our DFT code (138 atoms): 451 s on 32 vCPUs (AMD EPYC).", "PBEsol transmission in our DFT code (138 atoms): 385 s on 32 vCPUs (AMD EPYC)."]}